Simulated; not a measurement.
{"title": "First ligand exchange, on β-Si₃N₄(0001) with 6.0 NH₂ and 6.0 NH per nm²: ZrI₄ binds at N–H and loses I as HI", "sort": "first ligand exchange", "process": "Steps of this sort occur in a precursor's half-cycle of atomic layer deposition. These molecules and this surface are one of many combinations that were calculated for comparison, and need not be a working process.", "equation": "N–H* + ZrI₄ → N–ZrI₃* + HI", "notation": "A star marks what is bound to the surface.", "surface": "β-Si₃N₄(0001) with 6.0 NH₂ and 6.0 NH per nm²", "molecules": ["ZrI₄, zirconium tetraiodide", "HI, hydrogen iodide"], "series": [{"series": "on several surfaces: ZrI₄ binds at X–H and loses I as HI", "what_changes": "the surface", "here": "β-Si₃N₄(0001) with 6.0 NH₂ and 6.0 NH per nm²"}, {"series": "on β-Si₃N₄(0001) with 6.0 NH₂ and 6.0 NH per nm²: MI₄ binds at N–H and loses I as HI", "what_changes": "the central atom M", "here": "Zr"}, {"series": "on β-Si₃N₄(0001) with 6.0 NH₂ and 6.0 NH per nm²: ZrL₄ binds at N–H and loses L as HL", "what_changes": "the ligand L", "here": "I"}], "method": {"slab": "The slab was cut from the bulk crystal, with five atomic planes. Its lowest layers are held at the bulk's places, and their cut bonds are capped with H. Its top was annealed with the learned potential PET-MAD-S 1.6, and r²SCAN+rVV10 then chose among several forms. The cell has r²SCAN+rVV10's own lattice constants. The crystal's own narrow channels run straight through the slab, to its held back. For this record DFT relaxed all but the 60 held atoms of the slab's 159 (Si₄₅N₆₉H₄₅), in a periodic cell of 13.16 by 13.16 Å at 120° (1.50 nm²) that is 27.5 Å high. Any DFT that went into making the slab beforehand, as for its lattice constants, was done in our DFT code, another plane-wave PAW code.", "dft": "Plane-wave PAW DFT in VASP 6.6.1, with a cutoff of 500 eV, the Γ point alone, Gaussian smearing of 0.01 eV and a dipole correction. Each gas is one molecule in a box, at the same cutoff. The PAW datasets are VASP's H_GW, I, N_GW_new, Si and Zr_sv_GW, whose projectors are applied in real space on slabs. Structures were converged on r²SCAN+rVV10's own forces, to 0.03 eV/Å unless a doubt says otherwise, by our optimiser, in which a learned potential only chooses the next point, or for some of this step's minima by a preconditioned L-BFGS on DFT's forces alone. Each energy is then a single point from a fresh start, with its total moment held at a whole number. Where a closed shell on a slab had orbitals that polarise easily, or a narrow gap, a start with opposed moments was tried too, and a triplet if that won, if the gap was narrow or, in r²SCAN+rVV10, if one atom had filled and empty levels close together. A molecule with a small gap was tried at other total moments. Other methods began from r²SCAN+rVV10's moments, and on a slab kept an open shell's total. The lowest state is given, and that search can miss a lower one. The values in HSE06-D3(BJ), rev-vdW-DF2 and RPBE are such single points on r²SCAN+rVV10's structures, and not those methods' own minima or saddles. RPBE has no dispersion term, so can put a state that dispersion binds, as it does a large adsorbed molecule, far too high. Short launches in RPBE start each run, seed its spins, and print the charges of r²SCAN+rVV10's orbitals, which they then hold still. Their energies and forces, of which VASP can warn, aren't used.", "search": "Paths were searched with the potential PET-MAD (PET-MAD-S 1.6, learned from r²SCAN without spin), with D3(BJ) added. From 26 choices of reacting atoms it relaxed 196 poses with the bonds half made, tried to climb from 32 of them to saddles, and drove the bonds from 20 other starts, and found 12 paths, repeats included. The choices were of these sorts: at an NH₂ bonded to one Si, with that group's own hydrogen; at an NH₂ bonded to one Si, with the proton brought to an NH bonded to two Si; at an NH₂ bonded to one Si, with the proton brought to an NH₂ bonded to one Si; at an NH bonded to two Si, with that group's own hydrogen; at an NH bonded to two Si, with the proton brought to an NH₂ bonded to one Si; at an NH bonded to two Si, with the proton brought to an NH bonded to two Si; at an NH bonded to two Si, with that group's own hydrogen, from a start that also touches an NH₂ bonded to one Si; at an NH₂ bonded to one Si, with that group's own hydrogen, from a start that also touches an NH bonded to two Si; and 1 more. A second learned potential made 150 further searches for saddles and relaxed 200 poses of the adsorbed gas. 6 of the lowest paths were then tried in DFT. The record gives one that runs downhill from the gas if there is one, and otherwise the lowest, preferring those without side reactions. Each saddle has a negative curvature in DFT, and was followed down on both sides. A lower path, or another reaction altogether, may exist. Any barrier between the gas and the path's start wasn't searched for in DFT.", "zero_point_terms": "They are harmonic, from the vibrations of 13 atoms at and around the reacting bonds, with all the others held. Each is for r²SCAN+rVV10's own states, and needn't suit a method whose value is between others. DFT's are from central differences of 0.03 Å, which soften the turning of an X–H, so that a free H₂'s or HF's reads up to about 200i cm⁻¹. "}, "known_errors": ["This sort of step missed our check against measurements. Against 4 measured apparent activation energies, of silanes with silica's OH and of water with Al–CH₃, with zero-point terms added, r²SCAN+rVV10 was off by 0.27 eV on average (31% of their mean size), and too low in 2. On the same structures the error was 0.26 eV (30%) in HSE06-D3(BJ), 0.28 eV (33%) in rev-vdW-DF2, 0.48 eV (56%) in RPBE. Of 5 differences over 0.3 eV between those cases, r²SCAN+rVV10 had the right sign in 3, and was off by 0.45 eV (55%) on average. One reference was measured in supercritical CO₂, and one is our slope through two measured rates. No barrier of a metal precursor, or on a nitride, was checked. As a rough test of energies, one molecule's ligand exchanges in r²SCAN+rVV10 released this share of a whole cycle's measured heat, which includes the film's condensation: 72% for Al₂O₃. These checks, and any counts of repeated searches, are from calculations in our DFT code, another code. On our DFT code's structures for 81 cases, VASP's barriers and energies differed from that code's by a mean 0.016 eV in r²SCAN+rVV10 (1.4% of their mean size), by 0.009 eV or less in HSE06-D3(BJ) and RPBE (under 1%), and by 0.031 eV in rev-vdW-DF2 (3%). In the 38 quickest of 64 cases that were repeated whole, r²SCAN+rVV10's values differed by a median 0.013 eV (1%). But three of those searches ended with another path or site, and had values up to fourfold, or 1.5 eV, apart.", "In 97 random steps of this kind, searched with one potential, a second search with twice the tries found a path more than 0.1 eV lower, or one with no barrier, in 16, where barriers averaged 0.9 eV. Three slower ones hadn't ended, and neither search can find a mechanism that wasn't among its routes.", "In our DFT code, a finer k-mesh moved barriers and reaction energies by under 0.01 eV on average (under 1%), and by 0.17 eV at most.", "Energies are electronic ones, extrapolated to no smearing, with no zero-point, thermal or entropy terms and no spin–orbit coupling. They hold for this slab and coverage, and the slab's size wasn't varied for this case."], "doubts": ["Some of these results are doubtful; see the notes after them."], "reacting_bonds": {"site_and_mechanism": "at an NH₂ bonded to one Si, with that group's own hydrogen, from a start that also touches an NH bonded to two Si (as the search began, since a pair that it drew together doesn't meet on the path)", "bonds_to_form": ["Zr160–N153"], "bonds_to_break": ["N153–H156", "Zr160–I161"], "pairs_that_the_search_drew_together": ["Zr160–N101", "H156–I161"]}, "outcome": "Two saddles were found on the path. The path's largest rise is from intermediate 1 to the products apart.", "values": [{"quantity": "barrier", "definition": "The energy of saddle 2 less that of intermediate 1. It's the path's largest rise from a minimum to a later saddle. In RPBE, another of the path's saddles or minima gives a larger value, which is the one given.", "eV": {"r²SCAN+rVV10": 0.76, "HSE06-D3(BJ)": 0.8, "rev-vdW-DF2": 0.74, "RPBE": 0.94}}, {"quantity": "saddle's energy from the gas", "definition": "The energy of saddle 2 less that of the reactants apart. It's negative where the saddle lies below the gas's level.", "eV": {"r²SCAN+rVV10": -0.52, "HSE06-D3(BJ)": -1.01, "rev-vdW-DF2": -0.41, "RPBE": 1.32}}, {"quantity": "reverse barrier, out of an earlier well", "definition": "The energy of saddle 1 less that of intermediate 1. It's the largest such rise on the way back from the path's end. Intermediate 1 comes before the step's own change is complete, and from the path's end back to it the largest rise is only 0.10 eV in r²SCAN+rVV10.", "eV": {"r²SCAN+rVV10": 0.5, "HSE06-D3(BJ)": 0.53, "rev-vdW-DF2": 0.46, "RPBE": 0.32}}, {"quantity": "largest rise", "definition": "Each method's own largest rise from one state to a later one, between the reactants and the products, among the states that it calculated. In r²SCAN+rVV10 it's from intermediate 1 to the products apart.", "eV": {"r²SCAN+rVV10": 1.06, "HSE06-D3(BJ)": 1.19, "rev-vdW-DF2": 1.06, "RPBE": 1.32}}, {"quantity": "adsorption energy", "definition": "The energy of the adsorbed complex less that of the reactants apart. It's negative where the gas binds. The value includes a change of the surface's own, in which N134–H137 parted. Only places near the reacting sites were searched.", "eV": {"r²SCAN+rVV10": -1.23, "HSE06-D3(BJ)": -1.74, "rev-vdW-DF2": -1.08, "RPBE": 0.38}, "agreement": "The slab's 3 methods with dispersion agree on the sign, and span 0.66 eV, or 54% of r²SCAN+rVV10's value. RPBE, without dispersion, has the opposite sign to r²SCAN+rVV10.", "zero_point_term_to_add_eV": {"r²SCAN+rVV10": 0.0}}, {"quantity": "reaction energy", "definition": "The energy of the products apart less that of the reactants apart. It's negative where the step releases energy. The surface after was relaxed from this path's end, and may not be in its lowest form.", "eV": {"r²SCAN+rVV10": -0.22, "HSE06-D3(BJ)": -0.63, "rev-vdW-DF2": -0.09, "RPBE": 1.1}}, {"quantity": "reaction energy to the lowest product found", "definition": "The same equation's energy, to the lowest product of a separate search over sites and conformers, which a learned potential proposed and DFT relaxed. No path to that product was calculated. This case's series take this value. Its route or site, before it relaxed: at an NH bonded to two Si, with the proton brought to an NH bonded to two Si. In it N97 is bonded to Si86, Si70 and Zr160; N104 is bonded to H128, Si68 and Si91; Zr160 is bonded to N97, N144, N134, N152, Si86, I162, I163 and I164.", "eV": {"r²SCAN+rVV10": -0.97, "HSE06-D3(BJ)": -1.52, "rev-vdW-DF2": -0.88, "RPBE": 0.53}, "agreement": "The slab's 3 methods with dispersion agree on the sign, and span 0.64 eV, or 66% of r²SCAN+rVV10's value. RPBE, without dispersion, has the opposite sign to r²SCAN+rVV10."}, {"quantity": "reaction energy before anything leaves", "definition": "The energy of the path's end less that of the reactants apart.", "eV": {"r²SCAN+rVV10": -0.62, "HSE06-D3(BJ)": -1.14, "rev-vdW-DF2": -0.5, "RPBE": 1.17}}, {"quantity": "desorption energy of what leaves", "definition": "The energy of the products apart less that of the path's end. It includes the surface's relaxation afterwards, and no barrier to it was searched for.", "eV": {"r²SCAN+rVV10": 0.4, "HSE06-D3(BJ)": 0.51, "rev-vdW-DF2": 0.41, "RPBE": -0.06}}], "rate_constants": {"about": "log₁₀ of rates in s⁻¹ over one saddle at one site, by harmonic transition-state theory. Each takes its method's energies, and r²SCAN+rVV10's quantum vibrations of the atoms that the zero-point terms cover, with those under 50 cm⁻¹ raised to that. The spread is that of the methods with dispersion. It isn't the whole error, since tunnelling, other paths, anharmonic motion and the other atoms' entropy are left out. None is given where a barrier is too low for the theory, or from a molecule that the method binds by under 3kT. They haven't been checked against measurements, and aren't rates of growth or etching.", "tables": [{"of": "From the gas over saddle 2. It's for a free site and an ideal gas at 1 Torr, and holds while adsorbed molecules mostly desorb again. None is given where they would mostly fill the site. The products lie above this saddle, so the whole step can be far slower.", "rates": [{"celsius": 300, "log10_per_second": {"r²SCAN+rVV10": null, "HSE06-D3(BJ)": null, "rev-vdW-DF2": 3.7, "RPBE": -11.6}}, {"celsius": 400, "log10_per_second": {"r²SCAN+rVV10": 3.9, "HSE06-D3(BJ)": null, "rev-vdW-DF2": 3.1, "RPBE": -9.9}}]}, {"of": "From intermediate 1 over saddle 2. In RPBE another saddle or minimum gives a larger rise, so there the step is probably slower. The products lie above this saddle, so the whole step can be far slower.", "rates": [{"celsius": 100, "log10_per_second": {"r²SCAN+rVV10": 4.3, "HSE06-D3(BJ)": 3.8, "rev-vdW-DF2": 4.6, "RPBE": null}, "spread_in_decades": 0.8}, {"celsius": 200, "log10_per_second": {"r²SCAN+rVV10": 6.1, "HSE06-D3(BJ)": 5.7, "rev-vdW-DF2": 6.4, "RPBE": null}, "spread_in_decades": 0.7}, {"celsius": 300, "log10_per_second": {"r²SCAN+rVV10": 7.3, "HSE06-D3(BJ)": 7.0, "rev-vdW-DF2": 7.6, "RPBE": null}, "spread_in_decades": 0.6}, {"celsius": 400, "log10_per_second": {"r²SCAN+rVV10": 8.2, "HSE06-D3(BJ)": 7.9, "rev-vdW-DF2": 8.4, "RPBE": null}, "spread_in_decades": 0.5}]}, {"of": "Backwards from intermediate 1 over saddle 1.", "rates": [{"celsius": 100, "log10_per_second": {"r²SCAN+rVV10": 5.3, "HSE06-D3(BJ)": 5.0, "rev-vdW-DF2": 5.9, "RPBE": 7.8}, "spread_in_decades": 0.9}, {"celsius": 200, "log10_per_second": {"r²SCAN+rVV10": 6.7, "HSE06-D3(BJ)": 6.5, "rev-vdW-DF2": 7.2, "RPBE": 8.7}, "spread_in_decades": 0.7}, {"celsius": 300, "log10_per_second": {"r²SCAN+rVV10": 7.6, "HSE06-D3(BJ)": 7.4, "rev-vdW-DF2": 8.0, "RPBE": 9.2}, "spread_in_decades": 0.6}, {"celsius": 400, "log10_per_second": {"r²SCAN+rVV10": 8.3, "HSE06-D3(BJ)": 8.1, "rev-vdW-DF2": 8.6, "RPBE": 9.7}, "spread_in_decades": 0.5}]}]}, "notes": ["HSE06-D3(BJ)'s exact exchange is on VASP's coarser grid (PRECFOCK = Fast). "], "states": {"about": "All of these are r²SCAN+rVV10's, unless a key names another method. An atom's number is its place in the cell, and a bonded neighbour is any atom within about 1.3 times the sum of the covalent radii, which at a saddle can be a mere contact. Energies count from the surface before the step, with any arriving gas far away. An imaginary wavenumber is from DFT's curvature along a direction that the optimiser's model gave, so its size is roughly a lower limit. Stiff vibrations are the harmonic ones above 1300 cm⁻¹, of the atoms around the reacting bonds alone. A slab's gap and edges are those of the whole thin slab at its k-points, surface states and underside included, so they aren't the material's own. Where a molecule has no bound empty level, its LUMO is a state of its box. The dipole is the whole cell's, and is positive where its positive end is on top. Bader's charges are from VASP's smooth valence density, in basins that critic2 found, and in tests lay up to 0.23 e from those of our DFT code (about 6% of Si's, and 10% of H's). ", "in_order": [{"state": "the surface before the step", "is": "a minimum", "lengths_Å": {"N153–H156": 1.01}, "stiff_vibrations_per_cm": [1528, 3391, 3498, 3598], "bonded_neighbours_Å": {"N101": "H125 1.02, Si65 1.71, Si89 1.71", "N153": "H159 1.01, H156 1.01, Si93 1.73", "H156": "N153 1.01"}, "bader_charges_e": {"N101": -2.02, "N153": -1.67, "H156": 0.42}, "gap_eV": {"r²SCAN+rVV10": 3.7, "HSE06-D3(BJ)": 4.14}, "band_edges_from_the_vacuum_eV": {"r²SCAN+rVV10": {"highest_filled": -4.24, "lowest_empty": -0.54}, "HSE06-D3(BJ)": {"highest_filled": -4.87, "lowest_empty": -0.73}}, "dipole_e_Å": 0.75}, {"state": "the arriving gas", "is": "a molecule of ZrI₄", "lengths_Å": {"Zr160–I161": 2.69}, "bonded_neighbours_Å": {"Zr160": "I163 2.69, I162 2.69, I161 2.69, I164 2.69", "I161": "Zr160 2.69"}, "bader_charges_e": {"Zr160": 1.93, "I161": -0.48}, "homo_lumo_gap_eV": {"r²SCAN+rVV10": 3.51, "HSE06-D3(BJ)": 4.13}}, {"state": "the adsorbed complex", "is": "a minimum off the path, the lowest that was found with the gas whole, which may lie at another site", "energy_eV": -1.23, "lengths_Å": {"Zr160–I161": 2.81, "Zr160–N134": 2.07, "Zr160–H140": 2.41}, "stiff_vibrations_per_cm": [1565, 3485, 3521, 3601], "bonded_neighbours_Å": {"N134": "H140 1.03, Si86 1.75, Zr160 2.07", "H140": "N134 1.03", "Zr160": "N134 2.07, I164 2.81, I161 2.81, I163 2.81, I162 2.86", "I161": "Zr160 2.81"}, "bader_charges_e": {"N134": -1.77, "H140": 0.42, "Zr160": 2.12, "I161": -0.56, "sum over the atoms from the gas": -0.22}, "gap_eV": {"r²SCAN+rVV10": 2.54, "HSE06-D3(BJ)": 3.2}, "dipole_e_Å": -1.04, "other_bonds_since_the_reactants": "N104–H137 and N134–Zr160 formed, and N134–H137 parted"}, {"state": "the path's start", "is": "a minimum", "energy_eV": -1.12, "lengths_Å": {"Zr160–N153": 2.48, "N153–H156": 1.02, "Zr160–I161": 2.88, "Zr160–N101": 3.49, "H156–I161": 2.93}, "other_bonds_since_the_reactants": "N143–Zr160 formed"}, {"state": "saddle 1", "is": "a saddle", "energy_eV": -0.78, "lengths_Å": {"Zr160–N153": 2.29, "N153–H156": 1.04, "Zr160–I161": 3.46, "Zr160–N101": 3.78, "H156–I161": 2.28}, "angles_deg": {"H156–N153–Zr160": 93, "I161–Zr160–N153": 65}, "stiff_vibrations_per_cm": [1494, 2752, 2959, 3226], "bonded_neighbours_Å": {"N101": "H125 1.03, Si65 1.70, Si89 1.71", "N153": "H156 1.04, H159 1.06, Si93 1.76, Zr160 2.29", "H156": "N153 1.04", "Zr160": "N153 2.29, N143 2.45, I163 2.78, I162 2.81, I164 2.89, I161 3.46", "I161": "Zr160 3.46"}, "bader_charges_e": {"N101": -2.02, "N153": -1.78, "H156": 0.47, "Zr160": 2.17, "I161": -0.66}, "gap_eV": {"r²SCAN+rVV10": 1.99, "HSE06-D3(BJ)": 2.67}, "dipole_e_Å": -1.21, "other_bonds_since_the_reactants": "N143–Zr160 formed"}, {"state": "intermediate 1", "is": "a minimum", "energy_eV": -1.28, "lengths_Å": {"Zr160–N153": 2.37, "N153–H156": 1.05, "Zr160–I161": 4.76, "Zr160–N101": 3.83, "H156–I161": 2.47}, "stiff_vibrations_per_cm": [1478, 2885, 3125, 3254], "bonded_neighbours_Å": {"N101": "H125 1.03, Si65 1.70, Si89 1.70", "N153": "H159 1.04, H156 1.05, Si93 1.78, Zr160 2.37", "H156": "N153 1.05", "Zr160": "N153 2.37, N133 2.46, N143 2.46, I162 2.75, I163 2.75, I164 2.82", "I161": "none"}, "bader_charges_e": {"N101": -2.03, "N153": -1.75, "H156": 0.48, "Zr160": 2.21, "I161": -0.72}, "gap_eV": {"r²SCAN+rVV10": 1.45, "HSE06-D3(BJ)": 2.09}, "dipole_e_Å": -1.17, "other_bonds_since_the_reactants": "N133–Zr160 and N143–Zr160 formed"}, {"state": "saddle 2", "is": "a saddle", "energy_eV": -0.52, "lengths_Å": {"Zr160–N153": 2.1, "N153–H156": 2.06, "Zr160–I161": 4.65, "Zr160–N101": 3.69, "H156–I161": 1.66}, "angles_deg": {"H156–N153–Zr160": 102, "I161–Zr160–N153": 50}, "stiff_vibrations_per_cm": [1874, 3343, 3463], "bonded_neighbours_Å": {"N101": "H125 1.02, Si65 1.69, Si89 1.69", "N153": "H159 1.02, Si93 1.74, Zr160 2.10", "H156": "I161 1.66", "Zr160": "N153 2.10, N133 2.45, N143 2.48, I163 2.80, I162 2.81, I164 2.99", "I161": "H156 1.66"}, "bader_charges_e": {"N101": -2.02, "N153": -1.75, "H156": 0.04, "Zr160": 2.28, "I161": -0.08}, "gap_eV": {"r²SCAN+rVV10": 2.4, "HSE06-D3(BJ)": 3.31}, "dipole_e_Å": -0.89, "other_bonds_since_the_reactants": "N133–Zr160 and N143–Zr160 formed"}, {"state": "the path's end", "is": "a minimum", "energy_eV": -0.62, "lengths_Å": {"Zr160–N153": 2.05, "N153–H156": 3.27, "Zr160–I161": 5.02, "Zr160–N101": 3.48, "H156–I161": 1.67}, "stiff_vibrations_per_cm": [1791, 3473, 3491], "bonded_neighbours_Å": {"N101": "H125 1.02, Si89 1.69, Si65 1.69", "N153": "H159 1.02, Si93 1.71, Zr160 2.05", "H156": "I161 1.67", "Zr160": "N153 2.05, N133 2.39, N143 2.47, I162 2.88, I163 2.88, I164 3.08", "I161": "H156 1.67"}, "bader_charges_e": {"N101": -2.03, "N153": -1.75, "H156": 0.04, "Zr160": 2.3, "I161": -0.11}, "gap_eV": {"r²SCAN+rVV10": 2.32, "HSE06-D3(BJ)": 3.08}, "dipole_e_Å": -1.05, "other_bonds_since_the_reactants": "N133–Zr160 and N143–Zr160 formed"}, {"state": "the surface after the step", "is": "a minimum", "lengths_Å": {"Zr160–N153": 2.05, "Zr160–N101": 3.59}, "stiff_vibrations_per_cm": [3474, 3517], "bonded_neighbours_Å": {"N101": "H125 1.02, Si89 1.68, Si65 1.68", "N153": "H159 1.01, Si93 1.71, Zr160 2.05", "Zr160": "N153 2.05, N133 2.39, N143 2.52, I163 2.82, I162 2.88, I164 3.08"}, "bader_charges_e": {"N101": -2.02, "N153": -1.75, "Zr160": 2.29}, "gap_eV": {"r²SCAN+rVV10": 2.47, "HSE06-D3(BJ)": 3.22}, "band_edges_from_the_vacuum_eV": {"r²SCAN+rVV10": {"highest_filled": -6.29, "lowest_empty": -3.82}, "HSE06-D3(BJ)": {"highest_filled": -6.7, "lowest_empty": -3.48}}, "dipole_e_Å": -0.98, "other_bonds_since_the_reactants": "N133–Zr160 and N143–Zr160 formed"}, {"state": "the leaving gas", "is": "a molecule of HI", "lengths_Å": {"H156–I161": 1.61}, "stiff_vibrations_per_cm": [2342], "bonded_neighbours_Å": {"H156": "I161 1.61", "I161": "H156 1.61"}, "bader_charges_e": {"H156": -0.04, "I161": 0.04}, "homo_lumo_gap_eV": {"r²SCAN+rVV10": 5.61, "HSE06-D3(BJ)": 6.2}}]}, "structures": {"about": "Positions in Å of the reacting groups and the atoms that hold them, with the vacuum along +z. The slab is periodic in its plane, so two bonded atoms may be printed a cell apart. The minima and saddles are r²SCAN+rVV10's.", "the path's start": "Si65 5.05 9.14 11.51; Si89 3.92 11.53 12.99; Si93 7.71 9.01 12.99; N101 4.49 9.94 12.90; H125 3.95 9.32 13.51; N133 8.73 12.78 14.40; N143 4.79 12.11 14.43; N153 6.66 9.15 14.44; H156 7.14 8.61 15.16; H159 5.80 8.62 14.26; Zr160 5.67 10.71 16.09; I161 4.90 8.08 16.96; I162 3.07 11.31 17.19; I163 8.28 10.15 17.15; I164 6.29 13.32 17.15", "saddle 1": "Si65 5.06 9.13 11.50; Si89 3.94 11.54 13.01; Si93 7.76 9.06 13.00; N101 4.47 9.92 12.89; H125 3.91 9.30 13.48; N133 8.24 12.56 14.46; N143 4.84 12.14 14.42; N153 6.70 9.47 14.34; H156 6.57 8.65 14.97; H159 5.76 9.63 13.87; Zr160 6.29 10.97 16.02; I161 5.96 7.65 16.93; I162 3.82 10.77 17.33; I163 8.76 10.47 17.20; I164 6.38 13.65 17.10", "saddle 2": "Si65 5.07 9.15 11.53; Si89 3.93 11.56 13.00; Si93 7.72 9.05 13.06; N101 4.47 9.96 12.89; H125 3.99 9.34 13.54; N133 8.30 12.61 14.46; N143 4.71 12.24 14.44; N153 6.78 9.45 14.46; H156 7.00 8.01 15.91; H159 5.85 9.04 14.46; Zr160 6.64 11.21 15.60; I161 6.76 6.78 17.00; I162 4.56 10.19 17.19; I163 8.84 10.56 17.21; I164 6.39 13.84 16.98", "the path's end": "Si65 5.07 9.16 11.53; Si89 3.91 11.58 12.98; Si93 7.71 8.98 13.04; N101 4.51 10.01 12.88; H125 4.28 9.41 13.67; N133 8.41 12.69 14.47; N143 4.68 12.23 14.45; N153 6.80 9.29 14.46; H156 7.98 8.29 17.34; H159 6.35 8.54 14.97; Zr160 6.75 11.17 15.27; I161 7.37 6.75 17.55; I162 4.80 10.06 17.07; I163 8.88 10.52 17.10; I164 6.42 13.74 16.95"}, "notes_on_the_results": {"doubts": ["By the adsorbed complex, N134–H137 parted too. The equation doesn't show that, and the energies include it.", "Another proposed path, which might be lower, came to nothing in DFT. A fragment took another site first.", "This path's product lies 0.8 eV above the lowest that was found in r²SCAN+rVV10, so the rise to it is this path's alone, and the step's may be far lower."]}, "run_times": ["search for the step's paths with the learned potential PET-MAD and D3(BJ) (164 atoms): 16,275 s on 16 vCPUs (AMD EPYC).", "first guesses at the step's saddles with the learned potential PET-MAD and D3(BJ) (164 atoms): 962 s on 16 vCPUs (AMD EPYC).", "searches for saddles and their ends with a learned potential, and not DFT, 3 runs (164 atoms): 32 to 686 s each on one shared H100.", "relaxations with a learned potential, and not DFT, 2 runs (162 to 164 atoms): 16 to 34 s each on one shared H100.", "checks of the proposed structures with the learned potential PET-MAD and D3(BJ), 2 runs (164 atoms): 35 to 693 s each on 8 vCPUs (AMD EPYC, AMD EPYC 9755).", "search for the lowest product with the learned potential PET-MAD and D3(BJ) (164 atoms): 732 s on 16 vCPUs (AMD EPYC 9755).", "single points of a molecule or a capped cluster in HSE06-D3(BJ), ωB97M-V, r²SCAN+rVV10, in a triple-zeta basis, in PySCF (5 atoms): 106 s on 8 vCPUs (Intel Xeon)."]}